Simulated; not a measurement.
{"formula": "C4H12Co2N2O8P2", "space_group": "P-1", "property": "altermagnetism and spin splitting", "method": {"name": "r²SCAN+U+rVV10 (U = 2.3 eV on Co)", "program": "dft", "known_error": "Its classing of a given order agreed with a second analysis for all 137 antiferromagnets in our tests, so it is as sure as the calculated order and structure."}, "notes": ["The remaining notes are on the crystal's structure and ground state.", "In our tests on oxides, the gap in r²SCAN with a U missed measured ones by 0.5 eV on average, and was about as often too wide as too narrow.", "r²SCAN+U+rVV10 can choose the wrong magnetic order, or give one to a crystal that really has none."], "values": {"is_altermagnet": false, "largest_spin_moment_within_a_sphere_μB": 2.5}, "structure": {"cell": {"a": 5.07, "b": 10.638, "c": 10.676, "alpha": 67.27, "beta": 87.27, "gamma": 80.56}, "sites": [["N", "2i", 0.1521, 0.3774, 0.0907], ["N", "2i", 0.1455, 0.4102, 0.6215], ["H", "2i", -0.0084, 0.3352, 0.1523], ["H", "2i", -0.0099, 0.3752, 0.685], ["H", "2i", 0.087, 0.2899, 0.9507], ["H", "2i", 0.1407, 0.2539, 0.546], ["H", "2i", 0.1412, 0.5918, 0.6597], ["H", "2i", 0.2184, 0.4957, 0.2013], ["H", "2i", 0.2632, 0.432, 0.8866], ["H", "2i", 0.2923, 0.593, 0.5075], ["H", "2i", 0.3094, 0.391, 0.444], ["H", "2i", 0.3282, 0.3129, 0.1298], ["H", "2i", 0.3263, 0.5573, 0.0328], ["H", "2i", 0.3324, 0.3665, 0.6756], ["Co", "2i", 0.2104, 0.9885, 0.3599], ["Co", "2i", 0.2929, 0.9992, 0.8593], ["C", "2i", 0.0969, 0.3917, 0.9499], ["C", "2i", 0.1234, 0.5631, 0.5734], ["C", "2i", 0.1336, 0.3654, 0.5061], ["C", "2i", 0.1657, 0.5129, 0.0979], ["P", "2i", 0.2878, 0.816, 0.1673], ["P", "2i", 0.3307, 0.8291, 0.6763], ["O", "2i", 0.0187, 0.1549, 0.8419], ["O", "2i", 0.1595, 0.946, 0.7165], ["O", "2i", 0.2216, 0.8451, 0.5386], ["O", "2i", 0.3031, 0.6886, 0.7851], ["O", "2i", 0.374, 0.6666, 0.2638], ["O", "2i", 0.3887, 0.9157, 0.2254], ["O", "2i", 0.4114, 0.8452, 0.0265], ["O", "2i", 0.3754, 0.15, 0.3296]], "relaxed_in": "r²SCAN+U+rVV10 (U = 2.3 eV on Co)", "starting_structure": "a measured one from the Crystallography Open Database"}, "ground_state": {"method": "r²SCAN+U+rVV10", "program": "dft", "energy_above_hull_meV_per_atom": 81, "magnetic_order": "antiferromagnetic"}, "notes_on_the_results": {"notes": ["In the calculated order, spins are opposed in all of the Co1–Co2 pairs at 3.34 Å and in all at 3.50 Å. An element's sites are numbered as they come in the structure. The real crystal's pattern can be another.", "It isn't an altermagnet, since an inversion takes one spin's atoms to the other's, which makes the two spins' bands the same at every k-point. None of the orders that were searched is one."]}}